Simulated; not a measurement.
{"material": "Pt(111) on YOF(0001) (rhombohedral oxyfluoride structure)", "family": "metal films on oxides and halides", "design": {"metal": "Pt(111)", "substrate": "YOF(0001)"}, "interface": "Pt(111) on YOF(0001) (rhombohedral oxyfluoride structure)", "metal_structure": "fcc", "model": "A clean film on a clean face, at 0 K. It is strained to a common cell with at least six of its atoms to a layer, and never to a smaller one or a multiple of that, even where the two lattices match, so it usually meets the face at many different sites. The work of adhesion is the work to part them, or twice the metal's surface energy if that is less. The contact angle follows from it by the Young–Dupré equation.", "method": "r²SCAN+rVV10 with PAW at 450 eV, in the DFT code. The learned potential PET-MAD searched for the face's reconstruction and the film's placing, and DFT relaxed the lowest that it found, with the ceramic's lower half held and the film's outer layers rigid. There is no dipole correction. Each material's crystal and surface energy, and an insulator's band edges, were calculated once beforehand, and aren't among this design's timed runs.", "check_against_measurements": {"summary": "The work of adhesion was compared with published wetting, mostly read at second hand (Harding 1970, Ogino 1973, Li 1992, Gladkikh 2015, and others). Nearly all is of liquid drops, whose works were divided by 0.78, the median ratio of the liquids' measured tensions to the calculated surface energies. On 46 pairs, changes were 0.73 J/m² off, against 0.84 for predicting none, but changes of substrate alone were no better than predicting none, and Fe, Co and Ni on silica came out about 1 J/m² too low. So the least change is supported only for a change of metal. A single contact angle, fitted to all pairs, does better, at 0.60. Pairs that reacted in the laboratory were left out, though some are allowed here, such as Ti on MgO. The angle was not scored, and the height and the barrier are unchecked. Three pairs that were found later, on Y₂O₃ and BaTiO₃, were missed by 0.4 to 0.6 J/m², and leave those figures nearly as they are. Only 16 of the listed crystals were compared, so the rest are unchecked, as are films of Sb, Bi and compounds.", "properties": {"work of adhesion": {"bar": "missed, with an error in a change of 0.73 J/m² where at most 0.45 was allowed, and 73% of signs right where 80% were needed", "least_change_taken_as_resolved": "0.8 J/m²"}}, "failed": {"a work of adhesion's change between two substrates": "an error in a change of 0.68 J/m², against a bar of 0.45 and 0.60 for predicting no change"}}, "work_of_adhesion_J_per_m2": 0.54, "work_to_part_J_per_m2": 0.54, "work_to_part_before_sides_relax_J_per_m2": 0.55, "work_to_part_by_PET_MAD_J_per_m2": 0.24, "contact_angle_degrees": 138, "metal_surface_energy_J_per_m2": 2.1, "ceramic_surface_energy_mean_of_both_faces_J_per_m2": 0.68, "first_layer_above_highest_ceramic_atom_angstrom": 2.56, "first_layer_to_nearest_ceramic_atom": {"Pt–F": {"least_angstrom": 2.55, "mean_angstrom": 2.96}, "Pt–Y": {"least_angstrom": 3.63, "mean_angstrom": 3.9}, "Pt–O": {"least_angstrom": 4.24, "mean_angstrom": 4.42}}, "in_the_top_angstrom_of_a_cell_of_the_bare_face": "1 F", "area_angstrom2": 86.9, "film_principal_strains": [0.0008, 0.0008], "angle_as_laid_between_film_shortest_in_plane_bond_and_face_shortest_repeat_degrees": 5.2, "k_mesh": [3, 3, 1], "electron_barrier_with_HSE06_edges_eV": 4.33, "ceramic_HSE06_gap_on_its_mesh_eV": 6.66, "barrier_range_over_the_middle_atoms_eV": 0.1, "barrier_definition": "The bulk's HSE06 conduction edge, lined up on the electrostatic potential at the slab's middle atoms, less the slab's r²SCAN+rVV10 Fermi level. The range is the span of those atoms' line-ups. That span is between single sites of a thin, relaxed slab, and isn't the mean's error. In 173 test designs the innermost atoms alone moved the mean by at most about 0.25 eV.", "bulk_HSE06_and_r2SCAN_edges_seconds_on_16_CPUs": 13, "crystals": ["YOF is indexed in R-3m, with a = 3.786 Å, c = 18.834 Å, as DFT relaxed it. It started from the Crystallography Open Database's entry 2106385, which PET-MAD relaxed first."], "structure_relaxed_by_PET_MAD": {"cell_angstrom": [[-1.893, 9.836, 0.0], [-7.572, -6.558, 0.0], [0.0, 0.0, 31.597]], "elements": ["F", "F", "F", "F", "F", "F", "F", "Y", "Y", "Y", "Y", "Y", "Y", "Y", "O", "O", "O", "O", "O", "O", "O", "O", "O", "O", "O", "O", "O", "O", "Y", "Y", "Y", "Y", "Y", "Y", "Y", "F", "F", "F", "F", "F", "F", "F", "F", "F", "F", "F", "F", "F", "F", "Y", "Y", "Y", "Y", "Y", "Y", "Y", "O", "O", "O", "O", "O", "O", "O", "O", "O", "O", "O", "O", "O", "O", "Y", "Y", "Y", "Y", "Y", "Y", "Y", "F", "F", "F", "F", "F", "F", "F", "Pt", "Pt", "Pt", "Pt", "Pt", "Pt", "Pt", "Pt", "Pt", "Pt", "Pt", "Pt", "Pt", "Pt", "Pt", "Pt", "Pt", "Pt", "Pt", "Pt", "Pt", "Pt", "Pt", "Pt", "Pt", "Pt", "Pt", "Pt", "Pt", "Pt", "Pt", "Pt", "Pt", "Pt", "Pt", "Pt", "Pt", "Pt", "Pt", "Pt", "Pt", "Pt", "Pt", "Pt", "Pt", "Pt", "Pt", "Pt", "Pt", "Pt", "Pt", "Pt"], "positions_angstrom": [[-7.573, -0.001, 5.5], [-5.68, 3.278, 5.5], [-3.787, 6.556, 5.5], [-5.68, -3.28, 5.5], [-3.787, -0.001, 5.5], [-1.894, 3.278, 5.5], [-1.894, 9.835, 5.5], [-5.68, 1.092, 6.562], [-3.786, 4.37, 6.562], [-1.894, 7.649, 6.562], [-3.786, -2.187, 6.562], [-1.894, 1.092, 6.562], [-7.572, -2.187, 6.562], [-7.572, 4.37, 6.562], [-3.787, 2.185, 7.126], [-1.894, 5.464, 7.126], [-7.573, 2.185, 7.126], [-1.894, -1.094, 7.126], [-7.573, -4.373, 7.126], [-5.68, -1.094, 7.126], [-5.68, 5.464, 7.126], [-5.679, 1.092, 8.813], [-3.786, 4.371, 8.813], [-1.893, 7.65, 8.813], [-3.786, -2.187, 8.813], [-1.893, 1.092, 8.813], [-7.572, -2.187, 8.813], [-7.572, 4.371, 8.813], [-3.786, 2.185, 9.375], [-1.893, 5.464, 9.375], [-7.572, 2.185, 9.375], [-1.893, -1.094, 9.375], [-7.572, -4.372, 9.375], [-5.679, -1.094, 9.375], [-5.679, 5.464, 9.375], [-7.572, 0.0, 10.426], [-5.679, 3.279, 10.426], [-3.786, 6.558, 10.426], [-5.679, -3.279, 10.426], [-3.786, 0.0, 10.426], [-1.893, 3.279, 10.426], [0.0, 0.0, 10.426], [-3.79, 2.184, 11.829], [-1.894, 5.467, 11.828], [-7.574, 2.187, 11.823], [-1.899, -1.097, 11.828], [-7.569, -4.372, 11.828], [-5.676, -1.095, 11.828], [-5.682, 5.47, 11.828], [-7.579, -0.002, 12.882], [-5.681, 3.276, 12.882], [-3.787, 6.562, 12.886], [-5.679, -3.284, 12.888], [-3.794, -0.001, 12.884], [-1.896, 3.278, 12.873], [-1.892, 9.837, 12.881], [-5.692, 1.088, 13.447], [-3.79, 4.374, 13.437], [-1.894, 7.657, 13.448], [-3.79, -2.187, 13.464], [-1.895, 1.088, 13.435], [-7.571, -2.188, 13.441], [-7.568, 4.364, 13.451], [-7.589, -0.006, 15.145], [-5.67, 3.269, 15.143], [-3.772, 6.556, 15.146], [-5.691, -3.294, 15.15], [-3.794, 0.017, 15.143], [-1.898, 3.276, 15.122], [-1.893, 9.845, 15.143], [-5.695, 1.086, 15.724], [-3.787, 4.372, 15.706], [-1.895, 7.66, 15.729], [-3.791, -2.186, 15.731], [-1.897, 1.091, 15.705], [-7.577, -2.191, 15.712], [-7.566, 4.361, 15.732], [-3.764, 2.207, 16.79], [-1.891, 5.424, 16.78], [-7.572, 2.187, 16.732], [-1.909, -1.084, 16.728], [-7.612, -4.367, 16.779], [-5.679, -1.1, 16.721], [-5.671, 5.465, 16.73], [-5.361, 12.374, 19.244], [-4.181, 9.845, 19.275], [-3.012, 7.344, 19.284], [-3.738, 14.667, 19.248], [-6.957, 10.107, 19.28], [-5.783, 7.588, 19.293], [-6.52, 14.91, 19.271], [-8.54, 7.842, 19.278], [-7.379, 5.311, 19.279], [-8.126, 12.633, 19.271], [-2.564, 12.116, 19.247], [-8.982, 3.039, 19.269], [-9.71, 10.371, 19.273], [-5.203, 13.975, 21.529], [-4.026, 11.462, 21.532], [-2.864, 8.942, 21.584], [-3.603, 16.256, 21.575], [-6.804, 11.704, 21.568], [-5.636, 9.19, 21.587], [-4.471, 6.666, 21.588], [-8.411, 9.441, 21.586], [-7.24, 6.917, 21.59], [-6.073, 4.388, 21.583], [-10.011, 7.176, 21.542], [-8.833, 4.649, 21.575], [-9.569, 11.962, 21.587], [-5.052, 15.582, 23.831], [-3.887, 13.06, 23.831], [-2.722, 10.538, 23.831], [-1.557, 8.016, 23.831], [-6.654, 13.312, 23.831], [-5.489, 10.79, 23.831], [-4.324, 8.268, 23.831], [-8.256, 11.042, 23.831], [-7.09, 8.52, 23.831], [-5.926, 5.998, 23.831], [-9.857, 8.773, 23.831], [-8.692, 6.25, 23.831], [-7.527, 3.728, 23.831], [-5.343, 12.388, 26.097], [-4.178, 9.866, 26.097], [-3.013, 7.343, 26.097], [-3.741, 14.658, 26.097], [-6.945, 10.118, 26.097], [-5.78, 7.596, 26.097], [-6.508, 14.91, 26.097], [-8.547, 7.848, 26.097], [-7.382, 5.326, 26.097], [-8.11, 12.64, 26.097], [-2.576, 12.135, 26.097], [-8.984, 3.056, 26.097], [-9.712, 10.37, 26.097]]}, "structure_relaxed_by_DFT": {"cell_angstrom": [[-1.893, 9.836, 0.0], [-7.572, -6.558, 0.0], [0.0, 0.0, 31.597]], "elements": ["F", "F", "F", "F", "F", "F", "F", "Y", "Y", "Y", "Y", "Y", "Y", "Y", "O", "O", "O", "O", "O", "O", "O", "O", "O", "O", "O", "O", "O", "O", "Y", "Y", "Y", "Y", "Y", "Y", "Y", "F", "F", "F", "F", "F", "F", "F", "F", "F", "F", "F", "F", "F", "F", "Y", "Y", "Y", "Y", "Y", "Y", "Y", "O", "O", "O", "O", "O", "O", "O", "O", "O", "O", "O", "O", "O", "O", "Y", "Y", "Y", "Y", "Y", "Y", "Y", "F", "F", "F", "F", "F", "F", "F", "Pt", "Pt", "Pt", "Pt", "Pt", "Pt", "Pt", "Pt", "Pt", "Pt", "Pt", "Pt", "Pt", "Pt", "Pt", "Pt", "Pt", "Pt", "Pt", "Pt", "Pt", "Pt", "Pt", "Pt", "Pt", "Pt", "Pt", "Pt", "Pt", "Pt", "Pt", "Pt", "Pt", "Pt", "Pt", "Pt", "Pt", "Pt", "Pt", "Pt", "Pt", "Pt", "Pt", "Pt", "Pt", "Pt", "Pt", "Pt", "Pt", "Pt", "Pt", "Pt"], "positions_angstrom": [[-7.573, -0.001, 5.5], [-5.68, 3.278, 5.5], [-3.787, 6.556, 5.5], [-5.68, -3.28, 5.5], [-3.787, -0.001, 5.5], [-1.894, 3.278, 5.5], [-1.894, 9.835, 5.5], [-5.68, 1.092, 6.562], [-3.786, 4.37, 6.562], [-1.894, 7.649, 6.562], [-3.786, -2.187, 6.562], [-1.894, 1.092, 6.562], [-7.572, -2.187, 6.562], [-7.572, 4.37, 6.562], [-3.787, 2.185, 7.126], [-1.894, 5.464, 7.126], [-7.573, 2.185, 7.126], [-1.894, -1.094, 7.126], [-7.573, -4.373, 7.126], [-5.68, -1.094, 7.126], [-5.68, 5.464, 7.126], [-5.679, 1.092, 8.813], [-3.786, 4.371, 8.813], [-1.893, 7.65, 8.813], [-3.786, -2.187, 8.813], [-1.893, 1.092, 8.813], [-7.572, -2.187, 8.813], [-7.572, 4.371, 8.813], [-3.786, 2.185, 9.375], [-1.893, 5.464, 9.375], [-7.572, 2.185, 9.375], [-1.893, -1.094, 9.375], [-7.572, -4.372, 9.375], [-5.679, -1.094, 9.375], [-5.679, 5.464, 9.375], [-7.572, 0.0, 10.426], [-5.679, 3.279, 10.426], [-3.786, 6.558, 10.426], [-5.679, -3.279, 10.426], [-3.786, 0.0, 10.426], [-1.893, 3.279, 10.426], [0.0, 0.0, 10.426], [-3.789, 2.182, 11.796], [-1.893, 5.466, 11.795], [-7.572, 2.184, 11.792], [-1.897, -1.096, 11.794], [-7.569, -4.374, 11.795], [-5.676, -1.096, 11.795], [-5.68, 5.468, 11.795], [-7.576, -0.002, 12.836], [-5.678, 3.273, 12.835], [-3.785, 6.561, 12.839], [-5.677, -3.283, 12.84], [-3.79, -0.001, 12.841], [-1.893, 3.277, 12.832], [-1.891, 9.837, 12.836], [-5.687, 1.086, 13.404], [-3.788, 4.374, 13.394], [-1.893, 7.656, 13.404], [-3.787, -2.185, 13.416], [-1.893, 1.089, 13.397], [-7.57, -2.188, 13.399], [-7.565, 4.366, 13.404], [-7.588, -0.005, 15.089], [-5.669, 3.265, 15.086], [-3.773, 6.557, 15.09], [-5.685, -3.293, 15.092], [-3.791, 0.015, 15.093], [-1.896, 3.275, 15.074], [-1.888, 9.844, 15.087], [-5.69, 1.085, 15.656], [-3.785, 4.372, 15.64], [-1.893, 7.658, 15.657], [-3.787, -2.186, 15.661], [-1.892, 1.092, 15.646], [-7.573, -2.191, 15.646], [-7.563, 4.364, 15.654], [-3.76, 2.214, 16.722], [-1.891, 5.423, 16.705], [-7.569, 2.187, 16.658], [-1.895, -1.08, 16.649], [-7.61, -4.368, 16.698], [-5.69, -1.098, 16.638], [-5.662, 5.453, 16.646], [-5.356, 12.379, 19.236], [-4.191, 9.849, 19.277], [-3.024, 7.338, 19.297], [-3.74, 14.66, 19.245], [-6.95, 10.107, 19.289], [-5.786, 7.59, 19.293], [-6.519, 14.916, 19.274], [-8.54, 7.84, 19.281], [-7.384, 5.326, 19.296], [-8.116, 12.64, 19.287], [-2.575, 12.124, 19.246], [-8.993, 3.049, 19.293], [-9.712, 10.362, 19.291], [-5.196, 13.973, 21.534], [-4.036, 11.465, 21.536], [-2.872, 8.937, 21.569], [-3.598, 16.243, 21.561], [-6.796, 11.716, 21.556], [-5.635, 9.192, 21.568], [-4.472, 6.66, 21.568], [-8.405, 9.441, 21.568], [-7.244, 6.919, 21.57], [-6.073, 4.395, 21.566], [-10.014, 7.168, 21.541], [-8.85, 4.652, 21.562], [-9.569, 11.963, 21.57], [-5.054, 15.578, 23.802], [-3.89, 13.056, 23.802], [-2.725, 10.534, 23.802], [-1.56, 8.012, 23.802], [-6.656, 13.308, 23.802], [-5.491, 10.786, 23.802], [-4.326, 8.264, 23.802], [-8.258, 11.039, 23.802], [-7.093, 8.516, 23.802], [-5.928, 5.994, 23.802], [-9.86, 8.769, 23.802], [-8.695, 6.246, 23.802], [-7.53, 3.724, 23.802], [-5.346, 12.384, 26.068], [-4.181, 9.862, 26.068], [-3.016, 7.339, 26.068], [-3.744, 14.654, 26.068], [-6.947, 10.114, 26.068], [-5.782, 7.592, 26.068], [-6.511, 14.906, 26.068], [-8.549, 7.844, 26.068], [-7.384, 5.322, 26.068], [-8.112, 12.636, 26.068], [-2.579, 12.132, 26.068], [-8.986, 3.052, 26.068], [-9.714, 10.366, 26.068]]}, "run_times": ["search of a film's placings with PET-MAD (136 atoms): 50 s on 16 vCPUs (AMD EPYC).", "r²SCAN+rVV10 relaxation of a slab, 5 runs (52 to 136 atoms): 37 to 308 s each on 16 vCPUs (AMD EPYC, Intel Xeon).", "r²SCAN+rVV10 levels of a slab (136 atoms): 127 s on 16 vCPUs (Intel Xeon)."]}